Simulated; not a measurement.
{"material": "an amorphous solid of 82.9% SiO₂, 11.5% B₂O₃, 4.3% Na₂O, 1.3% Al₂O₃ by moles", "nominal_atomic_percent": {"Al": 0.78, "B": 7.09, "Na": 2.63, "O": 64.04, "Si": 25.46}, "how_its_cells_were_made": "The learned potential PET-MAD-S 1.6 cooled 6 melts of about 99 atoms (starting temperature 4400 to 4500 K) at 120 K/ps, with its pressure corrected to DFT's, to 45% of their starting temperature, and then to 300 K in a few ps. VASP, in r²SCAN+rVV10 without spin, then relaxed each glass's atoms and volume at 0 K. Springs kept the hot anions from pairing. So fast a quench leaves more disorder than a real glass has, and the composition may really crystallise or unmix.", "cell": "Number 3 of 6. One cell's values scatter about the glass's.", "atoms_in_the_cell": {"Al": 1, "B": 7, "Na": 2, "O": 63, "Si": 25}, "structure": {"method": "A learned potential's quench, last relaxed in r²SCAN+rVV10 by our DFT code.", "cubic_cell_side_angstrom": 11.131, "positions_angstrom": {"Al": [[0.22, 8.69, 8.25]], "B": [[6.39, 8.46, 7.66], [4.88, 3.12, 2.38], [6.46, 8.34, 2.11], [6.39, 7.31, 5.6], [0.32, 11.09, 3.43], [2.96, 10.63, 10.88], [2.98, 3.08, 0.7]], "Na": [[8.41, 9.44, 4.1], [6.86, 1.23, 6.1]], "O": [[1.53, 8.1, 9.23], [10.61, 5.29, 5.62], [9.93, 4.92, 10.17], [4.19, 10.9, 3.29], [5.05, 2.76, 6.12], [3.81, 7.47, 10.37], [3.9, 0.27, 0.4], [6.03, 9.02, 3.21], [10.34, 0.75, 3.66], [9.8, 2.7, 5.48], [7.75, 5.44, 8.88], [0.53, 7.51, 4.62], [0.63, 10.38, 7.88], [5.9, 8.28, 6.38], [9.93, 8.82, 9.21], [1.57, 0.49, 3.31], [7.94, 7.46, 10.61], [6.19, 0.0, 1.66], [8.44, 10.79, 10.01], [2.52, 9.44, 0.26], [2.66, 3.22, 10.51], [11.04, 10.98, 10.36], [8.29, 4.35, 1.01], [0.3, 3.19, 3.57], [10.9, 4.19, 1.28], [5.83, 5.92, 10.7], [5.95, 3.36, 8.59], [1.67, 4.15, 8.13], [5.89, 10.36, 10.21], [2.48, 11.11, 9.71], [5.84, 6.09, 5.23], [4.07, 4.84, 7.44], [5.61, 8.04, 1.1], [2.35, 9.66, 4.77], [0.15, 9.72, 3.4], [2.64, 3.68, 5.61], [9.76, 6.56, 1.15], [3.54, 2.36, 8.23], [1.67, 5.33, 2.68], [6.24, 7.48, 8.58], [8.23, 2.95, 9.68], [6.76, 0.12, 4.28], [4.28, 3.18, 1.14], [7.62, 5.21, 3.31], [8.06, 4.62, 5.81], [7.03, 9.63, 7.92], [2.0, 2.9, 1.62], [6.1, 1.74, 10.8], [3.19, 1.12, 5.24], [0.97, 1.79, 8.88], [2.29, 7.92, 2.84], [1.59, 6.99, 0.53], [9.67, 3.98, 7.75], [8.78, 2.8, 3.08], [7.74, 7.27, 5.15], [6.91, 0.98, 8.44], [10.89, 7.53, 7.06], [1.9, 6.1, 6.35], [9.61, 9.2, 0.64], [6.25, 3.2, 2.4], [4.19, 2.95, 3.56], [7.8, 8.05, 2.07], [3.87, 6.16, 1.52]], "Si": [[9.8, 9.94, 10.32], [0.4, 6.61, 5.96], [0.96, 0.18, 9.14], [1.35, 8.68, 3.91], [2.86, 11.09, 4.16], [7.1, 10.65, 9.16], [2.34, 6.59, 1.92], [7.72, 3.83, 2.43], [10.1, 2.34, 3.91], [7.39, 5.68, 4.81], [0.96, 3.92, 2.31], [9.59, 4.16, 6.17], [2.17, 2.86, 9.0], [3.76, 2.63, 5.08], [4.78, 6.87, 0.36], [5.5, 0.32, 0.24], [2.53, 4.74, 6.87], [8.89, 4.32, 9.11], [6.95, 6.56, 9.7], [8.8, 7.81, 0.8], [9.73, 5.03, 0.63], [4.68, 3.34, 7.63], [6.79, 2.28, 9.45], [5.8, 10.66, 3.2], [2.29, 8.02, 10.59]]}}, "density": {"method": "The volume that VASP's r²SCAN+rVV10 gave after the learned potential's quench.", "known_error": "It was 4% from the measured density (root mean square) in 45 oxide glasses and dense films.", "g_per_cm3": 2.24}, "thermal_conductivity": {"method": "Calculated by the harmonic theory of Allen and Feldman, in r²SCAN+rVV10 without spin, by our plane-wave PAW DFT code. That relaxed the cell's atoms again at its volume, to 0.003 eV/Å, and found its force constants by perturbation theory, at 500 eV and Γ. They were interpolated to 4×4×4 wavevectors, with the long-ranged forces of the Born charges. A mode's diffusivity sums its couplings to the others by the heat flux, and we gave that sum's delta function a Gaussian's standard deviation of 1.6 meV, which is four spacings of the lower half of the modes. The modes have Bose–Einstein statistics, and the structure is frozen at every temperature. Anharmonicity, the long free paths of sound waves, any electrons' heat and a film's interfaces are left out.", "known_error": "It usually reads low, and it failed its check on films. For about 55 bulk oxide glasses at room temperature, it gave a median 0.8 of the measured value, and 0.65 to 1.1 for eight in ten. About a quarter of those were measured as diffusivities, which we multiplied by our own heat capacities. For 19 oxide and nitride films the median was 0.8 too, but that range was 0.5 to 1.6, and it predicted the changes between one laboratory's films no better than assuming none. In–Zn and In–Ga–Zn oxides read 0.45 to 0.75, and no oxide of Hf or Zr could be checked. Other temperatures are nearly unchecked, and the cold values can be much lower still, as Si₃N₄'s was at 100 K.", "cautions": ["Some of these results are doubtful; see the notes after them."], "at_300_k_w_per_m_k": 0.763, "along_x_y_and_z_at_300_k_w_per_m_k": [0.721, 0.81, 0.756], "by_temperature_w_per_m_k": {"100 K": 0.38, "150 K": 0.521, "200 K": 0.624, "250 K": 0.702, "300 K": 0.763, "400 K": 0.849, "500 K": 0.906, "600 K": 0.944}, "notes_on_the_results": {"cautions": ["In this cell, some interpolated modes away from Γ are imaginary, and are left out."]}}, "dielectric_response": {"method": "Perturbation theory in r²SCAN+rVV10 by our DFT code, on a shifted 2×2×2 mesh, with the ions' part from the harmonic modes at Γ. One soft mode can dominate that part in a cell.", "known_error": "These weren't themselves checked against measurements. In 356 oxide cells both constants were a median 2% above those of a method in VASP, whose static constant erred by about 25% against measured oxides. That one was 1.6 to 1.8 times too high for five of nine films with much La or Zr, and only 0.4 to 0.6 of the four highest measured constants, those of Nb₂O₅, SrTa₂O₆, LaLuO₃ and a bismuth borate.", "electronic_dielectric_constant": 2.18, "static_dielectric_constant": 4.62, "mean_born_charges_e": {"Al": 2.56, "B": 2.21, "Na": 1.13, "O": -1.57, "Si": 3.14}}, "run_times": ["r²SCAN+rVV10 relaxation, perturbation theory with a field and Allen–Feldman sums in our DFT code (98 atoms): 374 s on 16 vCPUs (AMD EPYC)."]}